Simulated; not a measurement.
{"formula": "FrGdW2O8", "space_group": "C2/c", "property": "Bader charges", "method": {"name": "r²SCAN+U (U = 3 eV on W), with Bader's analysis of the density", "program": "our DFT code", "known_error": "In our tests on over 100 crystals, our DFT code's and VASP's mean charges of an element differed by 0.01 e in the median, and by about 0.3 e at most, in perchlorates, where our DFT code's match a calculation with all the electrons."}, "notes": ["Sites are numbered by element in the order of the structure's list, and are given only where an element's atoms differ by 0.05 e or more.", "A Bader charge is not an oxidation state: in a salt it's usually smaller, and in an alloy it also counts how the atoms share the space.", "Our own script averages the atoms' charges, and gives any maximum of the density on a bond between two like atoms of a non-metal or metalloid to those atoms.", "The values leave out spin–orbit coupling.", "The remaining notes are on the crystal's structure and ground state.", "Nearly all the compounds of Fr from which the hull is built are copies of like elements' compounds, so a missing competing phase is likelier than usual.", "In our tests on oxides, the gap in r²SCAN with a U missed measured ones by 0.5 eV on average, and was about as often too wide as too narrow.", "With spin–orbit coupling a gap in r²SCAN+U is usually too narrow, so it needn't be nearer the real one than the gap without.", "r²SCAN+U can choose the wrong magnetic order, or give one to a crystal that really has none."], "caution": "The crystal's structure or ground state is in some doubt; see the notes after the results.", "values": {"mean_charges_e": {"Fr": 0.91, "Gd": 2.28, "W": 3.13, "O": -1.18}, "charges_of_unlike_sites_e": {"O1": -1.27, "O2": -1.14, "O3": -1.12, "O4": -1.19}, "mean_basin_volumes_Å3": {"Fr": 31.0, "Gd": 14.7, "W": 9.1, "O": 13.3}}, "structure": {"cell": {"a": 10.837, "b": 10.749, "c": 7.643, "beta": 130.15}, "sites": [["Fr", "4e", 0, 0.196, 0.25], ["Gd", "4e", 0, 0.7737, 0.25], ["W", "8f", 0.1911, 0.4962, 0.7245], ["O", "8f", 0.022, 0.3943, 0.9682], ["O", "8f", 0.1382, 0.0789, 0.7066], ["O", "8f", 0.1832, 0.4357, 0.4293], ["O", "8f", 0.2261, 0.1548, 0.1334]], "relaxed_in": "r²SCAN+U (U = 3 eV on W)", "starting_structure": "a guess, made by putting other elements into another crystal's structure, with its cell estimated from like compounds, by learned potentials and a fit to DFT's volumes"}, "ground_state": {"method": "r²SCAN+U", "program": "our DFT code", "energy_above_hull_meV_per_atom": 9, "magnetic_order": "antiferromagnetic", "kind_of_order_is_decided_in_this_method": false}, "notes_on_the_results": {"notes": ["The remaining notes are on the crystal's structure and ground state.", "The magnetic order is undecided, since the lowest states are too close to rank with confidence."]}, "run_times": {"this_property": ["Our DFT code, r²SCAN+U single point with Bader charges (24 atoms, 5×5×5 k-mesh, spin-polarised): 2.4 min on 16 vCPUs (Intel Xeon)."]}}